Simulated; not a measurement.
{"title": "Diffusion of Ru through Hf, as an interstitial", "series": ["Guests in Hf, between the sites", "Ru in elemental metals, between the sites"], "method": "Plane-wave PAW DFT in our DFT code, in a neutral periodic cell of the ideal crystal, of fixed size, at 0 K, with no zero-point energy or spin–orbit coupling. The learned potential PET-MAD-S 1.6 proposed starting structures, and gives none of the values. r²SCAN relaxed them with quicker settings: a 2×2×2 k-mesh, a smearing of 0.2 eV, coarser grids, larger cores for a host's late metals, and plane waves that fade out around 390 eV. r²SCAN's energies are single points at those structures, on a 5×5×5 mesh (interpolated from a coarser one) with that cutoff at 450 eV and a search for lower electronic and magnetic states, and are extrapolated from a smearing of 0.1 eV to none. PBEsol, RPBE and optB86b-vdW gave single points on the coarse mesh, with spin only where r²SCAN has moments and with those structures stretched to each one's own lattice, and take r²SCAN's correction for the mesh.", "search": "The potential found 6 forms and tried 56 paths between them. r²SCAN then made 17 relaxations, screened the saddles that could matter by single points, and made 23 climbing-image elastic bands, from bent starts. No saddle's vibrations were calculated. The search lets the guest push out a host atom that stays near, but adds no other defect to the ideal crystal. This is diffusion through the perfect lattice, while in a real film grain boundaries are often much faster.", "definitions": "The migration barrier is the highest saddle of the lowest path found on which the guest can travel without end, over the defect's lowest form. The highest saddle over the guest's own element is the solution energy plus the barrier. The guest comes from hexagonal close-packed Ru. A relaxation volume is by how much the defect would swell the crystal at a fixed shape (which the bulk modulus also assumes), and directions are on the conventional cell's three axes.", "known_errors": "Against measurements, the main method's activation energies, by the lower of both routes, were 24% off on average (0.28 eV, and at worst 56% too low, for Ni in Zr) for 5 fast diffusers in Ti and Zr. Differences between guests in one host were off by 0.26 eV, which is 26% of their mean size, and 6 of the 6 over 0.3 eV had the right sign. That misses our mark for the values. The barrier wasn't checked apart from the other terms. In tests, a final mesh 1.6 times as dense moved 9 barriers by 0.01 eV on average (0.4% of their size, and 0.03 eV at most), and 21 vacancies' formation energies by 0.03 eV on average (1.4% of their size, and 0.13 eV at most). Cells of twice the size moved 14 barriers by 0.09 eV on average (3.0% of their size, and 0.39 eV at most), and 12 vacancies' formation energies by 0.07 eV on average (2.3% of their size, and 0.29 eV at most). VASP in our DFT code's place moved 7 barriers by 0.01 eV on average (0.3% of their size, and 0.02 eV at most), and 4 vacancies' formation energies by 0.01 eV on average (0.3% of their size, and 0.02 eV at most). The search can miss a lower path or form. Of 53 routes that a test searched again, twice as hard and with other potentials, 4 ended with a saddle or a resting form over 0.1 eV lower, and 2 with one that much higher, by up to 23% of the barrier. ", "doubts": ["Some of these results are doubtful; see the notes after them."], "host": {"name": "Hf", "structure": "hexagonal close-packed", "space_group": "P6_3/mmc (194)", "r²SCAN lattice constants, Å": [3.199, 3.199, 5.047], "r²SCAN bulk modulus, GPa": 110, "supercell": "96 sites, at least 12.79 Å from their images"}, "values": {"migration barrier, eV": {"r²SCAN": 0.24, "PBEsol": 0.25, "RPBE": 0.32, "optB86b-vdW": 0.27}, "solution energy, eV": {"r²SCAN": 1.49, "PBEsol": 1.67, "RPBE": 1.51, "optB86b-vdW": 1.61}, "highest saddle over the guest's own element, eV": {"r²SCAN": 1.74, "PBEsol": 1.91, "RPBE": 1.84, "optB86b-vdW": 1.88}, "highest saddle over the guest on a host's site, eV": {"r²SCAN": 1.64, "PBEsol": 1.76, "RPBE": 1.76, "optB86b-vdW": 1.8}, "directions": "That barrier is for travel along [0 0 1] or any equivalent.", "migration barrier in all three dimensions, eV": {"r²SCAN": 0.32, "PBEsol": 0.25, "RPBE": 0.37, "optB86b-vdW": 0.27}, "agreement": "r²SCAN, PBEsol, RPBE and optB86b-vdW put the migration barrier from 0.24 to 0.32 eV, a spread of 33% of r²SCAN's value."}, "rates": {"about": "Each is log₁₀ of a rate in s⁻¹, as ν exp(−E/kT) with that functional's energy. ν is 2 THz, the frequency in a sine-shaped well of the limiting hop's r²SCAN height, length and mass. That leaves out the entropy and the number of equivalent hops, which can add two or more decades, and an error of 0.1 eV is 0.75 decades at 400 °C. Where the barrier is under a few kT, this law doesn't hold.", "one interstitial's passages over the highest saddle": {"100 °C": {"r²SCAN": 9.0, "PBEsol": 9.0, "RPBE": 7.9, "optB86b-vdW": 8.7}, "400 °C": {"r²SCAN": 10.5, "PBEsol": 10.5, "RPBE": 9.9, "optB86b-vdW": 10.3}, "800 °C": {"r²SCAN": 11.2, "PBEsol": 11.1, "RPBE": 10.8, "optB86b-vdW": 11.0}}}, "the lowest form, in r²SCAN": {"form": "The guest lies off the sites, 1.56 Å from the nearest. Empty or shared sites: Hf (1.6 Å from the guest), Hf (1.6 Å from the guest). An atom of Hf lies off the sites, 2.33 Å from the guest. An atom of Hf lies off the sites, 2.33 Å from the guest.", "guest's nearest atoms' distances, Å": {"Hf": [2.33, 2.33, 2.73, 2.73, 2.73, 2.73]}, "guest's moment, μB": 0.0, "relaxation volume, Å³": 19.8, "atoms around the guest (x y z from it, Å)": "Hf 1.31 -0.76 1.77; Hf -1.31 0.76 -1.77; Hf -0.81 2.32 1.18; Hf 2.42 0.46 -1.18; Hf -2.42 -0.46 1.18; Hf 0.81 -2.32 -1.18; Hf -0.74 -3.17 1.31; Hf 2.37 2.22 1.31"}, "the highest saddle, in r²SCAN": {"on a hop in which": "the guest moves 1.62 Å", "guest's nearest atoms' distances, Å": {"Hf": [2.34, 2.37, 2.52, 2.83, 2.94, 2.98]}, "guest's moment, μB": 0.0, "relaxation volume, Å³": 19.5, "atoms around the guest (x y z from it, Å)": "Hf 1.27 -1.95 -0.29; Hf -0.72 2.26 -0.12; Hf -2.41 -0.73 -0.14; Hf 1.05 1.03 2.41; Hf 1.04 0.96 -2.58; Hf -0.58 -1.72 2.36; Hf 2.55 1.84 -0.11; Hf -0.64 -1.75 -2.66; Hf -2.18 1.08 2.39"}, "path": {"about": "Energies here are r²SCAN's with the quicker settings, over form A, which is the lowest with the final ones. These hops can be repeated without end, and each round advances the guest by 2.52 Å along [0 0 1] on average.", "forms": {"A": {"energy, eV": 0.0, "form": "The guest lies off the sites, 1.56 Å from the nearest. Empty or shared sites: Hf (1.6 Å from the guest), Hf (1.6 Å from the guest). An atom of Hf lies off the sites, 2.33 Å from the guest. An atom of Hf lies off the sites, 2.33 Å from the guest."}, "B": {"energy, eV": 0.04, "form": "The guest lies off the sites, 2.0 Å from the nearest."}}, "hops": [{"from": "B", "to": "B", "in which": "the guest moves 0.91 Å", "top, eV": 0.12}, {"from": "B", "to": "B", "in which": "the guest moves 1.62 Å", "top, eV": 0.26}]}, "notes_on_the_results": {"doubts": ["The search stopped with hops still untried that might give a lower path."]}, "run_times": ["r²SCAN relaxation of the perfect supercell, in our DFT code (96 atoms): 105 s on 16 vCPUs (AMD EPYC).", "r²SCAN single points at the full cutoff, on the fine mesh with a search for lower electronic states, and on the coarse mesh, in our DFT code, 5 runs (96 to 97 atoms): 726 to 1,250 s each on 32 vCPUs (AMD EPYC, Intel Xeon).", "single points in PBEsol, RPBE, optB86b-vdW, in our DFT code, 2 runs (96 to 97 atoms): 351 to 5,032 s each on 8 vCPUs (AMD EPYC, Intel Xeon).", "relaxations of a reference crystal or molecule in each functional, in our DFT code, 4 runs (2 atoms): 6 to 24 s each on 8 vCPUs (AMD EPYC).", "a search for forms and paths with the learned potential PET-MAD-S 1.6, which only proposes structures (97 atoms): 895 s on 8 vCPUs (AMD EPYC).", "a stretch of the search for the lowest path, which is many r²SCAN relaxations and elastic bands, in our DFT code, 9 runs (97 atoms): 2,585 to 4,902 s each on 16 vCPUs (AMD EPYC, Intel Xeon).", "r²SCAN single points at the full cutoff, on the fine mesh with a search for lower electronic states, and on the coarse mesh, in our DFT code (97 atoms): 63 s on one H100."]}